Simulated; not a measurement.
{"formula": "C7H13CoN6", "space_group": "P2_1/m", "property": "band gap under pressure", "method": {"name": "r²SCAN+rVV10, from cells of slightly less and more volume with the shape and atoms relaxed, at 0 K", "program": "dft", "known_error": "In our tests of r²SCAN on nine mostly stiff crystals without moments, the gap's dE/d ln V was on average 1.0 eV from the measured one and its dE/dP 7 meV per GPa, though a soft crystal's error per GPa can be many times that."}, "notes": ["Its molecules, chains or layers are only weakly bound to one another, so the modulus, and any slope per GPa, is rough.", "The remaining notes are on the crystal's structure and ground state.", "In a crystal of molecules, the gap in r²SCAN+rVV10 was typically 35 to 45% narrower than by G₀W₀ in our tests."], "caution": "Some of these results are doubtful; see the notes after them.", "structure": {"cell": {"a": 6.448, "b": 12.319, "c": 7.22, "beta": 115.86}, "sites": [["Co", "2e", 0.1411, 0.25, 0.4876], ["C", "2e", 0.338, 0.25, 0.7652], ["C", "4f", -0.0159, 0.6478, 0.8974], ["C", "4f", 0.0513, 0.6493, 0.4784], ["C", "4f", 0.2673, 0.1186, 0.2229], ["N", "2e", 0.4747, 0.25, 0.9363], ["N", "2e", 0.9646, 0.25, 0.1843], ["N", "4f", 0.1793, 0.5907, 0.4545], ["N", "4f", 0.3275, 0.1333, 0.4441], ["H", "2e", 0.7895, 0.25, 0.1368], ["H", "4f", 0.0324, 0.6553, 0.0622], ["H", "4f", 0.0913, 0.5852, 0.8752], ["H", "4f", 0.2887, 0.0619, 0.4947], ["H", "4f", 0.2968, 0.0343, 0.1933], ["H", "4f", 0.3782, 0.1694, 0.1813], ["H", "4f", 0.5021, 0.1424, 0.5223]], "relaxed_in": "r²SCAN+rVV10", "starting_structure": "a measured one from the Crystallography Open Database"}, "values": {"gap_slope_with_pressure_meV_per_GPa": 11.7, "gap_slope_with_log_volume_eV": -0.18, "least_direct_gap_slope_with_log_volume_eV": -0.41, "hydrostatic_bulk_modulus_GPa": 15.1}, "ground_state": {"method": "r²SCAN+rVV10", "program": "dft", "energy_above_hull_meV_per_atom": 139, "band_gap_eV": 3.96, "magnetic_order": "none"}, "notes_on_the_results": {"notes": ["With 2% less and more volume (steps of 0.02 in ln V), and the shape and atoms relaxed, the pressure changes by +0.32 and −0.28 GPa, which is a bulk modulus of 15.1 GPa. Each 1% of volume changes a by 0.08%, b by 0.55% and c by 0.38%, and the angles too.", "The r²SCAN+rVV10 gap changes by +4 meV when squeezed and by −3 meV when stretched, so dE/d ln V is −0.18 eV and dE/dP is 11.7 meV per GPa.", "The least direct gap changes by +9 meV when squeezed and by −8 meV when stretched, so its dE/d ln V is −0.41 eV and its dE/dP is 27.1 meV per GPa.", "Its elastic constants didn't settle whether the structure is mechanically stable, and these results are for it with its symmetry kept.", "A slope of under 1 eV in the volume is within the method's error, so even its sign is unsure.", "The remaining notes are on the crystal's structure and ground state.", "Its volume ends 5% smaller than in the measured structure from which it began. The calculation leaves out thermal and zero-point expansion."]}, "run_times": {"this_property": ["r²SCAN+rVV10 relaxation in a fixed cell, 7 runs (54 atoms, 90 k-points): from 22 s (1 step) to 1.7 min (7 steps) on 16 vCPUs (Intel Xeon), summing to 7.4 min.", "r²SCAN+rVV10 single point with band energies, 3 runs (54 atoms, 20 k-points, bands at 30 k-points): 11 to 23 s each on 16 vCPUs, summing to 48 s.", "Together these used 2.2 vCPU-hours."]}}